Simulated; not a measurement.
{"formula": "K3Nb2AsSe11", "space_group": "Cc", "property": "the gap and the moments in a hybrid functional", "method": {"name": "a hybrid functional, starting from the crystal as relaxed in r²SCAN+rVV10", "program": "dft", "settings": {"hybrid": "r2SCAN0"}, "run_in": "r²SCAN0", "as_run": ["The DFT code calculated the crystal as relaxed in r²SCAN+rVV10, with no atom moved, in r²SCAN0, which has 25% exact exchange at every range, with the rest of exchange and correlation from r²SCAN."], "in_general": "Bands and any moments are made self-consistent in the hybrid from the ground state's magnetic order, with atoms held and without spin–orbit coupling. The less a crystal screens, the more exact exchange it needs. In our tests against 125 nonmagnetic solids' measured gaps, HSE06 was mostly nearer where PBE0 gave under 5 eV, which averaged 0.5 too wide. PBE0 was nearer above. Beyond 6.5 eV both fell short. The DFT code gives the levels and the moments, and our own scripts find the band edges among them."}, "notes": ["The DFT code calculated the crystal as relaxed in r²SCAN+rVV10, with no atom moved, in r²SCAN0, which has 25% exact exchange at every range, with the rest of exchange and correlation from r²SCAN."], "values": {"band_gap_by_r²SCAN0_in_eV": 2.76}, "structure": {"cell": {"a": 14.928, "b": 12.868, "c": 9.944, "beta": 100.68}, "sites": [["K", "4a", 0, 0.0687, 0], ["K", "4a", 0.1174, 0.4192, 0.7527], ["K", "4a", 0.2453, 0.0758, 0.6643], ["Nb", "4a", 0.1996, 0.2265, 0.2715], ["Nb", "4a", 0.3851, 0.2927, 0.0865], ["As", "4a", 0.4619, 0.1501, 0.8164], ["Se", "4a", 0.0391, 0.1704, 0.6717], ["Se", "4a", 0.0881, 0.3115, 0.0707], ["Se", "4a", 0.1184, 0.3494, 0.4265], ["Se", "4a", 0.127, 0.0751, 0.3305], ["Se", "4a", 0.2031, 0.2017, 0.0107], ["Se", "4a", 0.2995, 0.4658, 0.0251], ["Se", "4a", 0.3088, 0.4064, 0.2503], ["Se", "4a", 0.3334, 0.2465, 0.4824], ["Se", "4a", 0.3695, 0.1548, 0.293], ["Se", "4a", 0.393, 0.3168, 0.8251], ["Se", "4a", 0.3957, 0.0916, 0.0096]], "relaxed_in": "r²SCAN+rVV10", "starting_structure": "a measured one from the Crystallography Open Database"}, "notes_on_the_results": {"notes": ["Band gap (r²SCAN0): 2.76 eV, indirect, from a point near k = (0.41, 0, 0.27) to a point near k = (0.85, 0, −0.54). At their nearest, the two edges' k-points lie 0.24 Å⁻¹ apart. The least direct gap is 2.82 eV, at a point near k = (0.76, 0.06, −0.59). r²SCAN+rVV10's own gap is 1.42 eV, from a point near k = (0, 0.6, 0) to a point near k = (0.85, 0, −0.54), and its least direct gap is 1.49 eV. Here k is in the reciprocal axes of the conventional cell."]}, "run_times": {"this_calculation": ["r²SCAN0 single point with band energies (34 atoms, 9 k-points, bands at 9 k-points): 3.0 min on 32 vCPUs (AMD EPYC)."]}}